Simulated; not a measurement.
{"formula": "C7H12NO5P", "space_group": "P-1", "property": "band gap", "method": {"name": "HSE06, without phonons or spin–orbit coupling, but for the values that name the coupling", "program": "dft", "known_error": "In our tests on crystals of molecules or rare-gas atoms, HSE06's gap was 2 to 4.6 eV narrower than our G₀W₀'s and 3.8 narrower than one measured band gap, though 0.3 above one edge of absorption."}, "notes": ["HSE06's band edges were sought on its k-mesh, at points where the ground state's bands lie at or near their edges, and where its own levels pointed to a narrower gap. So a place that symmetry doesn't fix is usually taken from those bands, and is only rough.", "Coordinates of k are in the reciprocal axes of the conventional cell."], "caution": "The crystal's structure or ground state is in some doubt; see the notes after the results.", "structure": {"cell": {"a": 5.094, "b": 9.493, "c": 10.241, "alpha": 111.34, "beta": 103.41, "gamma": 88.11}, "sites": [["C", "2i", 0.0269, 0.2246, 0.4387], ["C", "2i", 0.0699, 0.7057, 0.3274], ["C", "2i", 0.1206, 0.8004, 0.4722], ["C", "2i", 0.1293, 0.4119, 0.7241], ["C", "2i", 0.223, 0.3426, 0.4912], ["C", "2i", 0.2738, 0.4377, 0.6356], ["C", "2i", 0.3805, 0.8451, 0.2737], ["H", "2i", 0.0134, 0.8499, 0.6734], ["H", "2i", 0.1209, 0.9005, 0.9141], ["H", "2i", 0.0211, 0.5652, 0.9029], ["H", "2i", 0.2265, 0.4346, 0.9382], ["H", "2i", 0.2732, 0.8925, 0.5157], ["H", "2i", 0.2734, 0.9494, 0.3033], ["H", "2i", 0.337, 0.3588, 0.4204], ["H", "2i", 0.3505, 0.5794, 0.9048], ["H", "2i", 0.461, 0.8335, 0.1812], ["H", "2i", 0.4261, 0.5306, 0.6812], ["H", "2i", 0.4596, 0.9331, 0.8531], ["H", "2i", 0.5452, 0.8454, 0.3638], ["P", "2i", 0.2344, 0.1834, 0.0462], ["O", "2i", -0.0567, 0.1937, 0.0768], ["O", "2i", 0.1967, 0.7164, 0.2287], ["O", "2i", 0.2383, 0.0519, 0.9075], ["O", "2i", 0.3046, 0.3394, 0.0515], ["O", "2i", 0.4214, 0.1523, 0.178], ["N", "2i", 0.1858, 0.5041, 0.8771]], "relaxed_in": "r²SCAN+rVV10", "starting_structure": "a measured one from the Crystallography Open Database"}, "values": {"band_gap_eV": 4.95, "gap_type": "indirect", "valence_top_at": "zone-boundary point k = (0.5, 0, −0.5)", "conduction_bottom_at": "zone-boundary point k = (0, 0.5, −0.5)", "least_direct_gap_eV": 5.0, "least_direct_gap_at": "near k = (−0.47, 0.18, 0.35)", "band_gap_with_spin_orbit_eV": 4.95}, "ground_state": {"method": "r²SCAN+rVV10", "program": "dft", "energy_above_hull_meV_per_atom": 138, "band_gap_eV": 4.13, "magnetic_order": "none"}, "notes_on_the_results": {"notes": ["Spin–orbit coupling doesn't change the gap in r²SCAN on this structure, and so is taken not to change HSE06's.", "The remaining notes are on the crystal's structure and ground state.", "The crystal's relaxation moved far from the starting structure.", "Its volume ends 8% smaller and its cell's a ends 10% shorter than in the measured structure from which it began. The calculation leaves out thermal and zero-point expansion."]}, "run_times": {"this_property": ["HSE06 single point with band energies (52 atoms, 16 k-points, bands at 6 k-points): 53 s on 16 vCPUs (Intel Xeon).", "r²SCAN single point, 2 runs (52 atoms): 10 s (24 k-points) and 27 s (112 k-points) on 16 vCPUs (Intel Xeon).", "r²SCAN single point with band energies, 2 runs (52 atoms, 24 k-points): 23 s (bands at 31 k-points) and 32 s (bands at 68 k-points) on 16 vCPUs (Intel Xeon).", "r²SCAN+SOC single point with band energies (52 atoms, 24 k-points, with a search for the band edges over many further k-points): 28 s on 16 vCPUs (Intel Xeon).", "Together these used 46 vCPU-minutes.", "Of these, the runs added for a study of the band edges with spin–orbit coupling (methods run: r²SCAN, r²SCAN+SOC) used 32 vCPU-minutes.", "A calculation may also rest on runs that weren't added for it."]}}